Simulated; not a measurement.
{"formula": "VH2P3O10", "space_group": "P2_1/c", "property": "band gap", "method": {"name": "HSE06, without phonons or spin–orbit coupling", "program": "dft", "known_error": "In our tests on seven magnetic oxides of Ti or V, HSE06's gap was 0.9 to 2.2 eV wider than the measured one."}, "notes": ["Excitations within a partly filled d shell can absorb light far below this gap.", "Coordinates of k are in the reciprocal axes of the conventional cell.", "The remaining notes are on the crystal's structure and ground state.", "r²SCAN+U can choose the wrong magnetic order, or give one to a crystal that really has none."], "caution": "The crystal's structure or ground state is in some doubt; see the notes after the results.", "values": {"band_gap_eV": 3.38, "gap_type": "direct", "valence_top_at": "Γ", "conduction_bottom_at": "Γ", "least_direct_gap_eV": 3.38, "sizes_of_the_largest_moments_within_atomic_spheres_μB": {"V": 1.54}}, "structure": {"cell": {"a": 7.393, "b": 8.873, "c": 12.409, "beta": 113.28}, "sites": [["V", "4e", 0.25, 0.0716, 0.2086], ["H", "4e", 0.2452, 0.6812, 0.8874], ["H", "4e", 0.2191, 0.1432, 0.4424], ["P", "4e", 0.1455, 0.1083, 0.7934], ["P", "4e", 0.2112, 0.6191, 0.4782], ["P", "4e", 0.3509, 0.1094, 0.6329], ["O", "4e", 0.0086, 0.1396, 0.076], ["O", "4e", 0.0713, 0.5761, 0.7506], ["O", "4e", 0.2021, 0.2283, 0.3169], ["O", "4e", 0.2005, 0.0857, 0.5054], ["O", "4e", 0.2278, 0.0411, 0.7039], ["O", "4e", 0.2626, 0.0202, 0.9105], ["O", "4e", 0.3038, 0.5827, 0.6056], ["O", "4e", 0.3201, 0.7422, 0.9564], ["O", "4e", 0.3974, 0.2272, 0.1652], ["O", "4e", 0.4717, 0.5109, 0.8417]], "relaxed_in": "r²SCAN+U (U = 1 eV on V)", "starting_structure": "a measured one from the Crystallography Open Database"}, "ground_state": {"method": "r²SCAN+U", "program": "dft", "energy_above_hull_meV_per_atom": 0, "band_gap_eV": 1.67, "magnetic_order": "ferromagnetic", "kind_of_order_is_decided_in_this_method": false}, "notes_on_the_results": {"notes": ["Both edges belong to the majority spin.", "The conduction bands are as low at the zone-boundary point k = (0, 0, 0.5), to within 0.01 eV.", "The remaining notes are on the crystal's structure and ground state.", "The magnetic order is undecided, since the lowest states are too close to rank with confidence.", "The gap depends on the order: in r²SCAN+U and on the same k-points, another state, with opposed spins and no net moment, has a gap that is 0.05 eV wider."]}, "run_times": {"this_property": ["HSE06 single point with band energies (64 atoms, 12 k-points, bands at 8 k-points, spin-polarised): 81 s on 32 vCPUs (AMD EPYC)."]}}